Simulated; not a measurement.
{"formula": "ZrGeTeSe3", "space_group": "Cmc2_1", "property": "Bader charges", "method": {"name": "r²SCAN+rVV10, with Bader's analysis of the density", "program": "our DFT code", "known_error": "In our tests on over 100 crystals, our DFT code's and VASP's mean charges of an element differed by 0.01 e in the median, and by about 0.3 e at most, in perchlorates, where our DFT code's match a calculation with all the electrons."}, "notes": ["Sites are numbered by element in the order of the structure's list, and are given only where an element's atoms differ by 0.05 e or more.", "A Bader charge is not an oxidation state: in a salt it's usually smaller, and in an alloy it also counts how the atoms share the space.", "Our own script averages the atoms' charges, and gives any maximum of the density on a bond between two like atoms of a non-metal or metalloid to those atoms.", "The values leave out spin–orbit coupling.", "The remaining notes are on the crystal's structure and ground state.", "Without spin–orbit coupling, a narrow gap in r²SCAN+rVV10 of a compound of Sb, Te, Hg or Tl can be too wide as well as too narrow."], "structure": {"cell": {"a": 3.809, "b": 15.525, "c": 10.478}, "sites": [["Zr", "4a", 0, 0.1543, 0], ["Ge", "4a", 0, 0.2779, 0.2011], ["Te", "4a", 0, 0.4029, 0.6996], ["Se", "4a", 0, 0.1207, 0.7329], ["Se", "4a", 0, 0.2275, 0.4256], ["Se", "4a", 0, 0.4737, 0.4807]], "relaxed_in": "r²SCAN+rVV10", "starting_structure": "a calculated one from the Open Quantum Materials Database"}, "values": {"mean_charges_e": {"Zr": 1.85, "Ge": 0.56, "Te": -0.18, "Se": -0.74}, "charges_of_unlike_sites_e": {"Se1": -0.7, "Se2": -0.9, "Se3": -0.62}, "mean_basin_volumes_Å3": {"Zr": 13.6, "Ge": 17.9, "Te": 33.0, "Se": 30.1}}, "ground_state": {"method": "r²SCAN+rVV10", "program": "our DFT code", "energy_above_hull_meV_per_atom": 15, "magnetic_order": "none"}, "run_times": {"this_property": ["Our DFT code, r²SCAN+rVV10 single point with Bader charges (12 atoms, 120 k-points): 54 s on 4 vCPUs (AMD EPYC)."]}}